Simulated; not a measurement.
{"subject": "A step of wet etching: the Si–Si bond of Si(OH)₃–SiH₃, attacked in water by OH⁻, with 3 further water molecules", "context": "The cluster is a free molecule that stands for one site of silicon, with no lattice to hold it. The etchant is met in TMAH, KOH and ammonia baths. Clusters and etchants are crossed systematically, so this needn't be a workable etch, and one step's rate isn't a film's etch rate.", "cluster_smiles": "O[Si:1](O)(O)[SiH3:2]", "etchant_smiles": "[OH-:3]", "numbered_atoms": "1 is the centre, 2 leaves it, and 3 or an atom like it attacks. Protons on N, O, S and halogens are free to move, so the names are of the starting forms.", "total_charge": -1, "method": {"search": "A learned potential (OrbMol-v2), with a correction for the solvent that we fitted to DFT, searched at random for the complexes, intermediates and saddles, with protons passing directly or by way of the other molecules. It kept only paths on which the named etchant breaks the named bond, though a water may bind the centre too, and which leave the cluster's other bonds whole. So an attack by another of the molecules, on another bond or on a capping group may be faster. Most of that search ran on a quicker network that we taught to copy the potential, which then refined the lowest. All structures are closed shells, so no path by way of radicals, or of the solid's own electrons and holes, was searched.", "structures_and_vibrations": "B3LYP-D4 in PySCF, in a C-PCM continuum of water with SMD's radii (but at least 2 Å for metals), then converged the lowest candidates, followed each saddle downhill to both its ends by relaxations in short steps, and gave the vibrations, by differences of its forces. Its basis is def2-SVP on H to F, and def2-TZVP on heavier atoms without the main groups' f functions, with diffuse functions on N, chalcogens and halogens. Every structure, vibration and energy here is from DFT or beyond. ", "energies": "Final energies are single points by PySCF, in the def2-TZVPD basis with density fitting, in SMD's continuum of water at 25 °C, with SMD18's radii for Br and I and at least 2 Å for each metal. Elements past Kr have def2's scalar-relativistic core potentials, and there is no other relativity, no spin–orbit coupling and no counterpoise correction. The second continuum is C-PCM, with 1.2 times the van der Waals radii (1.32 Å for H, and at least 2.4 Å for metals) and no surface tensions. The values in a vacuum are on the same structures. There most ions with two or more negative charges don't bind their last electrons, which only the basis holds in. CCSD(T) is a composite estimate of its basis limit in a vacuum, with ωB97M-V's solvation energy added: Hartree–Fock in quadruple zeta, MP2's correlation extrapolated from triple and quadruple zeta (both by PySCF), and Psi4's DLPNO-CCSD(T) less its local MP2 in triple zeta, with its normal cut-offs, but for a tight one on pairs and looser ones on triples. The bases are jun-cc-pV(n+d)Z for H, B to F and Al to Cl, cc-pwCVnZ for the d block, and aug-cc-pwCVnZ less its highest diffuse shell for the heavier p block, with core potentials from Cu on. The d block's outer cores and the heavier p block's d shells are correlated, and other cores are frozen. On 14 small reactions of ours, the local approximation was 0.014 eV (0.6% of their mean size) from canonical CCSD(T) on average, and at most 0.04 eV (3%), and bound every complex a little too weakly.", "charges_and_bond_orders": "Charges, Wiberg's bond orders (both in intrinsic atomic orbitals) and frontier levels are ωB97M-V's in SMD. Atoms are numbered by their lines in that point's own structure, and angles are in degrees.", "free_energies": "A free energy adds to each method's energy the zero-point and thermal terms of a rigid rotor and harmonic oscillator, with Grimme's free-rotor entropy for soft modes, at 1 mol/L. Each state is the lowest arrangement that was found for it, with no symmetry number or entropy of conformers, so values are for one bond. Changes of conformer and of hydrogen bonds, the moves of protons away from an intermediate's centre or within the reactants' and products' complexes, and a metal's uptake of water are all taken to be fast.", "barriers_and_rates": "The barrier is the largest rise in free energy along the path, from the separate reactants, their complex, or any intermediate that is reached before that rise's top. B3LYP-D4, with estimated thermal terms, judges which minima off the path are so reached. But where such a minimum seemed deep enough to raise the barrier, and its way in lay within about 30 kJ/mol of that top, ωB97M-V at 25 °C settles it for all methods. Every method's barrier is along the path that is lowest by ωB97M-V, which needn't be its own lowest. Rates are Eyring's, with no tunnelling or recrossing. The continuum is that of pure water at 25 °C at every temperature, which is a rough stand-in for a hot or concentrated bath, and its own entropy is counted in the energy. Bringing molecules together costs a gas's entropy here, so a barrier from the separate reactants probably grows too fast with temperature, by roughly 15 kJ/mol in 100 K, and these rates give no reliable activation energy."}, "known_errors": "These calculations missed their check against measurements, in every method. On 31 measured rates of molecules in water, ωB97M-V's barriers are 13 kJ/mol (17%) off on average, which is over a hundredfold in rate. It orders 49 of 53 clearly different pairs of molecules' rates rightly, but its differences are about as far off as the measured ones are large. Against 19 etch rates of Si, Ge and their compounds, each taken as one site's barrier, it's 27 kJ/mol (30%) off, and orders only 16 of 21 clear pairs rightly, so it doesn't predict selectivities. Its 22 activation energies are 30 kJ/mol (51%) too low on average. No molecule tested an oxidation, fluoride's attack on Si, or any bond of Si or Ge but Si–O, and nothing tested HfO₂, ZrO₂, a low-k film or any III–V compound but AlN. For Si–Si and Si–H bonds, ωB97M-V's barriers are 4 kJ/mol (5%) off on average against five etch rates of silicon, in baths with no oxidant. Water's own path also runs in such a bath, so a barrier above water's doesn't mean that this etchant slows the step. In our own tests, three new searches in place of the one, with an earlier and less thorough way of following them up, moved 102 barriers by 4 kJ/mol (6%) on average, 13 of them by over 10, and by at most 26. Converging and vibrating the structures again in a triple-zeta basis on every atom moved 21 smaller cases' barriers by 1.2 kJ/mol (1.4%) on average, and by at most 4. The forces leave out the grid's response. Adding it, on a finer grid, moved 34 structures' free energies by 0.3 kJ/mol on average (0.4% of a typical barrier), and by at most 3.", "separate_reactants": {"about": "The zero of every level is the cluster alone at 1 mol/L, and the etchant together with its waters at 1 mol/L, each in the continuum.", "cluster": {"centre": "Si2", "centre's_charge": 1.56, "centre's_neighbours": [{"atoms": "Si2–Si5", "group": "SiH₃, which leaves", "length_ang": 2.341, "bond_order": 0.9, "charge": 0.3}, {"atoms": "Si2–O1", "group": "OH", "length_ang": 1.649, "bond_order": 0.74, "charge": -0.91, "hydrogen_bonds_accepted": 0, "angle_from_the_leaving_atom": 114}, {"atoms": "Si2–O3", "group": "OH", "length_ang": 1.648, "bond_order": 0.76, "charge": -0.91, "hydrogen_bonds_accepted": 0, "angle_from_the_leaving_atom": 105}, {"atoms": "Si2–O4", "group": "OH", "length_ang": 1.649, "bond_order": 0.74, "charge": -0.91, "hydrogen_bonds_accepted": 0, "angle_from_the_leaving_atom": 114}], "highest_filled_eV": -10.131, "lowest_empty_eV": 0.69}, "etchant_with_its_waters": {"molecules": "OH⁻ + 3 H₂O", "highest_filled_eV": -9.85}}, "mechanism": "associative: the centre takes a new group, and the bond breaks afterwards", "lowest_path_found": [{"point": "the reactants' complex", "molecules": "Si₂H₅O₃⁻ + 4 H₂O", "free_energy_at_25_C_kJ_per_mol": {"ωB97M-V": -14.1, "PBE0-D3(BJ)": -17.8, "r²SCAN-D4": -21.6, "LC-ωPBE-D3(BJ)": -8.9, "CCSD(T)": -14.2, "ωB97M-V in C-PCM": -20.3}, "energy_without_thermal_terms_by_ωB97M-V_kJ_per_mol": -86.6, "centre": "Si2", "centre's_charge": 1.55, "centre's_neighbours": [{"atoms": "Si2–Si5", "group": "SiH₃, which leaves", "length_ang": 2.357, "bond_order": 0.84, "charge": 0.2}, {"atoms": "Si2–O1", "group": "OH", "length_ang": 1.662, "bond_order": 0.71, "charge": -0.95, "hydrogen_bonds_accepted": 0, "angle_from_the_leaving_atom": 109}, {"atoms": "Si2–O3", "group": "O", "length_ang": 1.598, "bond_order": 0.93, "charge": -1.09, "hydrogen_bonds_accepted": 2, "angle_from_the_leaving_atom": 109}, {"atoms": "Si2–O4", "group": "OH", "length_ang": 1.662, "bond_order": 0.71, "charge": -0.95, "hydrogen_bonds_accepted": 0, "angle_from_the_leaving_atom": 109}]}, {"point": "saddle 1", "what": "Between the two ends of its descents, Si2–O6 forms and H11 moves from O6 to O3.", "unstable_mode_per_cm": "131i", "that_mode_mostly_changes": ["Si2–O6"], "free_energy_at_25_C_kJ_per_mol": {"ωB97M-V": 31.3, "PBE0-D3(BJ)": 36.2, "r²SCAN-D4": 27.8, "LC-ωPBE-D3(BJ)": 40.4, "CCSD(T)": 37.2, "ωB97M-V in C-PCM": 26.9}, "energy_without_thermal_terms_by_ωB97M-V_kJ_per_mol": -46.4, "centre": "Si2", "centre's_charge": 1.52, "centre's_neighbours": [{"atoms": "Si2–Si5", "group": "SiH₃, which leaves", "length_ang": 2.33, "bond_order": 0.89, "charge": 0.29}, {"atoms": "Si2–O1", "group": "OH", "length_ang": 1.688, "bond_order": 0.68, "charge": -0.94, "hydrogen_bonds_accepted": 0, "angle_from_the_leaving_atom": 101}, {"atoms": "Si2–O3", "group": "OH", "length_ang": 1.67, "bond_order": 0.71, "charge": -0.93, "hydrogen_bonds_accepted": 0, "angle_from_the_leaving_atom": 119}, {"atoms": "Si2–O4", "group": "OH", "length_ang": 1.652, "bond_order": 0.74, "charge": -0.93, "hydrogen_bonds_accepted": 0, "angle_from_the_leaving_atom": 118}, {"atoms": "Si2–O6", "group": "OH", "length_ang": 2.446, "bond_order": 0.18, "charge": -0.91, "hydrogen_bonds_accepted": 2, "angle_from_the_leaving_atom": 76}]}, {"point": "intermediate 1", "what": "an adduct", "molecules": "Si₂H₇O₄⁻ + 3 H₂O", "free_energy_at_25_C_kJ_per_mol": {"ωB97M-V": 12.2, "PBE0-D3(BJ)": 19.1, "r²SCAN-D4": 13.4, "LC-ωPBE-D3(BJ)": 21.8, "CCSD(T)": 13.7, "ωB97M-V in C-PCM": 7.3}, "energy_without_thermal_terms_by_ωB97M-V_kJ_per_mol": -69.5, "centre": "Si2", "centre's_charge": 1.54, "centre's_neighbours": [{"atoms": "Si2–Si5", "group": "SiH₃, which leaves", "length_ang": 2.371, "bond_order": 0.84, "charge": 0.23}, {"atoms": "Si2–O1", "group": "OH", "length_ang": 1.703, "bond_order": 0.66, "charge": -0.88, "hydrogen_bonds_accepted": 1, "angle_from_the_leaving_atom": 122}, {"atoms": "Si2–O3", "group": "OH", "length_ang": 1.792, "bond_order": 0.55, "charge": -0.97, "hydrogen_bonds_accepted": 0, "angle_from_the_leaving_atom": 92}, {"atoms": "Si2–O4", "group": "OH", "length_ang": 1.71, "bond_order": 0.65, "charge": -0.89, "hydrogen_bonds_accepted": 1, "angle_from_the_leaving_atom": 119}, {"atoms": "Si2–O8", "group": "OH", "length_ang": 1.788, "bond_order": 0.53, "charge": -0.9, "hydrogen_bonds_accepted": 1, "angle_from_the_leaving_atom": 90}]}, {"point": "saddle 2", "what": "Between the two ends of its descents, Si2–Si5 breaks.", "unstable_mode_per_cm": "148i", "that_mode_mostly_changes": ["Si2–Si5"], "free_energy_at_25_C_kJ_per_mol": {"ωB97M-V": 14.7, "PBE0-D3(BJ)": 23.5, "r²SCAN-D4": 21.5, "LC-ωPBE-D3(BJ)": 34.1, "CCSD(T)": 20.6, "ωB97M-V in C-PCM": 10.8}, "energy_without_thermal_terms_by_ωB97M-V_kJ_per_mol": -51.1, "centre": "Si2", "centre's_charge": 1.78, "centre's_neighbours": [{"atoms": "Si2–Si5", "group": "SiH₃, which leaves", "length_ang": 2.979, "bond_order": 0.39, "charge": -0.17}, {"atoms": "Si2–O1", "group": "OH", "length_ang": 1.663, "bond_order": 0.73, "charge": -0.91, "hydrogen_bonds_accepted": 0, "angle_from_the_leaving_atom": 85}, {"atoms": "Si2–O3", "group": "OH", "length_ang": 1.696, "bond_order": 0.62, "charge": -0.9, "hydrogen_bonds_accepted": 1, "angle_from_the_leaving_atom": 176}, {"atoms": "Si2–O4", "group": "OH", "length_ang": 1.664, "bond_order": 0.72, "charge": -0.91, "hydrogen_bonds_accepted": 0, "angle_from_the_leaving_atom": 85}, {"atoms": "Si2–O6", "group": "OH", "length_ang": 1.677, "bond_order": 0.67, "charge": -0.86, "hydrogen_bonds_accepted": 2, "angle_from_the_leaving_atom": 84}]}, {"point": "intermediate 2", "what": "an intermediate with the bond broken and a new group on the centre", "molecules": "SiH₄O₄ + SiH₃⁻ + 3 H₂O", "free_energy_at_25_C_kJ_per_mol": {"ωB97M-V": -25.1, "PBE0-D3(BJ)": -20.6, "r²SCAN-D4": -25.6, "LC-ωPBE-D3(BJ)": -2.5, "CCSD(T)": -18.5, "ωB97M-V in C-PCM": -31.8}, "energy_without_thermal_terms_by_ωB97M-V_kJ_per_mol": -96.7, "centre": "Si2", "centre's_charge": 1.94, "centre's_neighbours": [{"atoms": "Si2–Si5", "group": "SiH₃, which leaves", "length_ang": 4.316, "bond_order": 0, "charge": -0.27}, {"atoms": "Si2–O1", "group": "OH", "length_ang": 1.64, "bond_order": 0.74, "charge": -0.92, "hydrogen_bonds_accepted": 0, "angle_from_the_leaving_atom": 153}, {"atoms": "Si2–O3", "group": "OH", "length_ang": 1.628, "bond_order": 0.77, "charge": -0.94, "hydrogen_bonds_accepted": 0, "angle_from_the_leaving_atom": 95}, {"atoms": "Si2–O4", "group": "OH", "length_ang": 1.637, "bond_order": 0.76, "charge": -0.94, "hydrogen_bonds_accepted": 0, "angle_from_the_leaving_atom": 45}, {"atoms": "Si2–O8", "group": "OH", "length_ang": 1.646, "bond_order": 0.73, "charge": -0.92, "hydrogen_bonds_accepted": 1, "angle_from_the_leaving_atom": 80}]}, {"point": "saddle 3", "what": "Between the two ends of its descents, H11 moves from O3 to Si5.", "unstable_mode_per_cm": "1005i", "that_mode_mostly_changes": ["O3–H11", "Si5–H11"], "free_energy_at_25_C_kJ_per_mol": {"ωB97M-V": -19.0, "PBE0-D3(BJ)": -14.8, "r²SCAN-D4": -26.6, "LC-ωPBE-D3(BJ)": 1.9, "CCSD(T)": -11.1, "ωB97M-V in C-PCM": -25.7}, "energy_without_thermal_terms_by_ωB97M-V_kJ_per_mol": -81.6, "centre": "Si2", "centre's_charge": 1.91, "centre's_neighbours": [{"atoms": "Si2–Si5", "group": "SiH₃, which leaves", "length_ang": 4.08, "bond_order": 0, "charge": -0.05}, {"atoms": "Si2–O1", "group": "OH", "length_ang": 1.647, "bond_order": 0.73, "charge": -0.93, "hydrogen_bonds_accepted": 0, "angle_from_the_leaving_atom": 120}, {"atoms": "Si2–O3", "group": "OH", "length_ang": 1.616, "bond_order": 0.82, "charge": -0.98, "hydrogen_bonds_accepted": 1, "angle_from_the_leaving_atom": 42}, {"atoms": "Si2–O4", "group": "OH", "length_ang": 1.647, "bond_order": 0.73, "charge": -0.95, "hydrogen_bonds_accepted": 0, "angle_from_the_leaving_atom": 70}, {"atoms": "Si2–O6", "group": "OH", "length_ang": 1.65, "bond_order": 0.73, "charge": -0.95, "hydrogen_bonds_accepted": 0, "angle_from_the_leaving_atom": 131}], "other_changing_bonds": [{"atoms": "O3–H11", "length_ang": 1.192, "bond_order": 0.43}, {"atoms": "Si5–H11", "length_ang": 1.883, "bond_order": 0.49}]}, {"point": "the products' complex", "molecules": "SiH₃O₄⁻ + SiH₄ + 3 H₂O", "free_energy_at_25_C_kJ_per_mol": {"ωB97M-V": -123.1, "PBE0-D3(BJ)": -102.6, "r²SCAN-D4": -117.2, "LC-ωPBE-D3(BJ)": -107.8, "CCSD(T)": -119.7, "ωB97M-V in C-PCM": -121.2}, "energy_without_thermal_terms_by_ωB97M-V_kJ_per_mol": -185.8, "centre": "Si2", "centre's_charge": 1.88, "centre's_neighbours": [{"atoms": "Si2–Si5", "group": "SiH₄, which leaves", "length_ang": 4.136, "bond_order": 0, "charge": 0.57}, {"atoms": "Si2–O1", "group": "O", "length_ang": 1.582, "bond_order": 0.96, "charge": -1.08, "hydrogen_bonds_accepted": 2}, {"atoms": "Si2–O3", "group": "OH", "length_ang": 1.654, "bond_order": 0.72, "charge": -0.96, "hydrogen_bonds_accepted": 0}, {"atoms": "Si2–O4", "group": "OH", "length_ang": 1.665, "bond_order": 0.69, "charge": -0.93, "hydrogen_bonds_accepted": 0}, {"atoms": "Si2–O6", "group": "OH", "length_ang": 1.665, "bond_order": 0.69, "charge": -0.94, "hydrogen_bonds_accepted": 0}]}], "barrier": {"at_25_C_kJ_per_mol": {"ωB97M-V": 45.4, "PBE0-D3(BJ)": 53.9, "r²SCAN-D4": 49.3, "LC-ωPBE-D3(BJ)": 49.2, "CCSD(T)": 51.3, "ωB97M-V in C-PCM": 47.2}, "range_over_the_methods_kJ_per_mol": 8.5, "that_range_as_percent_of_ωB97M-V's_barrier": 19, "by_ωB97M-V_it_runs": "from the reactants' complex to saddle 1", "its_parts_by_ωB97M-V_kJ_per_mol": {"energy_in_a_vacuum": 16.9, "the_continuum": 23.3, "zero_point_energy": -1.2, "thermal_enthalpy": -3.9, "minus_T_times_entropy": 10.4}, "the_same_rise_by_the_structures'_B3LYP-D4_kJ_per_mol": 63.4}, "rates": [{"celsius": 25, "barrier_by_ωB97M-V_kJ_per_mol": 45.4, "log10_of_the_rate_per_second_with_1_mol_per_L_of_etchant": {"ωB97M-V": 4.8, "PBE0-D3(BJ)": 3.3, "r²SCAN-D4": 4.1, "LC-ωPBE-D3(BJ)": 4.2, "CCSD(T)": 3.8, "ωB97M-V in C-PCM": 4.5}, "log10_of_the_dilute_rate_constant_from_the_separate_reactants_by_ωB97M-V_L_per_mol_s": 7.3}, {"celsius": 80, "barrier_by_ωB97M-V_kJ_per_mol": 46.8, "log10_of_the_rate_per_second_with_1_mol_per_L_of_etchant": {"ωB97M-V": 5.9, "PBE0-D3(BJ)": 4.7, "r²SCAN-D4": 5.4, "LC-ωPBE-D3(BJ)": 5.2, "CCSD(T)": 5.1, "ωB97M-V in C-PCM": 5.7}}], "net_reaction": {"about": "That bond's reaction with the neutral reagent, between separate molecules in the continuum with no explicit water, each at 1 mol/L but for water, which is pure. Against eight measured equilibria, ωB97M-V's net reactions are 28 kJ/mol (109%) too favourable for the four in which HF replaces a borate's OH, and 6 (47%) off on average for the rest.", "smiles": "O + O[Si](O)(O)[SiH3] >> O[Si](O)(O)O + [SiH4]", "free_energy_at_25_C_kJ_per_mol": {"ωB97M-V": -129.6, "PBE0-D3(BJ)": -109.9, "r²SCAN-D4": -124.5, "LC-ωPBE-D3(BJ)": -115.9, "CCSD(T)": -125.7, "ωB97M-V in C-PCM": -133.7}, "energy_without_thermal_terms_by_ωB97M-V_kJ_per_mol": -115.5}, "other_saddles_or_held_points": {"about": "These are the structures' own B3LYP-D4 energies, with no thermal terms, above the reactants' complex. None is on the paths above.", "list": [{"between": ["the products' complex", "intermediate 1"], "is_a_saddle": true, "energy_kJ_per_mol": 67.1, "changing_bonds_ang": ["Si–Si 2.98"]}]}, "starts_in_the_search": 8968, "series": ["Si–SiH₃, with OH or SiH₃ on the centre, in which what changes is the number of SiH₃ groups on the centre", "Si–SiH₃, with H or OH on the centre, in which what changes is the number of OH groups on the centre", "Si–SiH₃, with OH or F on the centre, in which what changes is the number of F groups on the centre", "M(OH)₃–M′H₃, in which what changes is the elements M and M′", "Si(OH)₃ bound to a larger piece of Si or SiGe, in which what changes is the group that leaves", "Si(OH)₃ bound to a substituted Si, in which what changes is the group that leaves", "Si(OH)₃ bound to a dopant, in which what changes is the group that leaves", "Si(OH)₃–SiH₃ with each etchant"], "structures_ang": {"the separate cluster": ["O -1.732 -1.015 0.006", "Si -0.203 -0.495 -0.323", "O 0.936 -1.598 0.124", "O -0.298 -0.325 -1.960", "Si 0.374 1.481 0.791", "H -1.951 -1.254 0.920", "H 0.886 -2.505 -0.220", "H 0.492 -0.037 -2.441", "H 0.319 1.281 2.263", "H -0.574 2.564 0.421", "H 1.750 1.904 0.418"], "the reactants' complex": ["O -0.231 -1.724 1.713", "Si 0.432 -0.543 0.749", "O -0.406 0.817 0.703", "O 1.948 -0.388 1.415", "Si 0.646 -1.378 -1.444", "O 0.841 2.891 -0.278", "O -2.905 -2.035 1.091", "O -2.956 0.541 0.203", "O 3.259 1.759 0.275", "H -1.184 -1.912 1.533", "H 0.316 2.098 0.072", "H 2.490 0.347 1.037", "H 1.414 -2.654 -1.543", "H -0.687 -1.641 -2.064", "H 1.336 -0.401 -2.338", "H 0.632 2.941 -1.222", "H -3.014 -2.641 0.343", "H -3.024 -1.127 0.707", "H -1.965 0.688 0.359", "H -3.080 0.623 -0.754", "H 3.699 1.502 -0.549", "H 2.438 2.240 -0.010"], "saddle 1": ["O 1.873 1.357 -2.332", "Si 1.129 0.602 -1.019", "O 2.199 1.019 0.193", "O -0.304 1.422 -0.978", "Si 1.086 -1.606 -1.763", "O 0.192 -0.647 0.865", "O -0.472 0.988 2.767", "O -2.208 -1.495 0.447", "O -2.455 1.248 0.821", "H 1.974 2.319 -2.271", "H 1.902 0.648 1.040", "H -0.987 1.265 -0.288", "H 1.828 -2.512 -0.844", "H -0.310 -2.110 -1.869", "H 1.699 -1.784 -3.114", "H 0.783 -1.354 1.160", "H 0.151 1.729 2.741", "H -0.140 0.334 2.057", "H -2.269 -1.759 -0.483", "H -1.228 -1.230 0.585", "H -2.568 0.280 0.672", "H -1.872 1.286 1.613"], "intermediate 1": ["O 0.099 -1.515 0.287", "Si -0.746 -0.346 -0.617", "O -1.018 -1.600 -1.868", "O 0.134 0.655 -1.688", "Si -3.073 0.020 -0.347", "O 1.320 0.941 2.773", "O 2.648 -0.924 1.164", "O -0.403 0.788 0.722", "O 2.822 0.974 -0.935", "H 0.079 -2.380 -0.148", "H 1.698 1.833 2.744", "H 0.165 0.288 -2.584", "H -3.912 -0.316 -1.540", "H -3.603 -0.832 0.763", "H -3.431 1.423 0.026", "H 2.386 -0.277 1.854", "H 2.874 0.318 -0.206", "H 1.770 -1.221 0.823", "H -0.702 1.688 0.528", "H 0.671 0.911 2.015", "H 1.882 0.923 -1.217", "H -1.659 -1.351 -2.548"], "saddle 2": ["O 0.525 -1.870 -1.711", "Si 0.268 -0.929 -0.363", "O -1.419 -1.099 -0.322", "O 0.578 -1.577 1.137", "Si 3.206 -0.451 -0.466", "O 0.182 0.739 -0.509", "O -2.976 0.047 1.612", "O -1.941 2.070 -1.758", "O -1.082 2.113 1.702", "H 1.459 -1.966 -1.950", "H -1.738 -2.009 -0.409", "H 1.518 -1.596 1.371", "H 4.025 -0.829 0.753", "H 3.664 0.985 -0.647", "H 4.026 -1.122 -1.550", "H 1.046 1.166 -0.613", "H -2.423 -0.406 0.926", "H -2.943 -0.539 2.383", "H -2.409 2.485 -1.018", "H -1.199 1.589 -1.331", "H -1.806 1.455 1.799", "H -0.562 1.743 0.963"], "intermediate 2": ["O -1.757 2.965 -1.082", "Si -1.008 1.676 -0.400", "O -1.675 1.613 1.084", "O 0.606 1.952 -0.410", "Si 2.490 -0.605 0.694", "O -0.900 -0.576 2.457", "O 0.848 -0.835 -2.316", "O -1.320 0.273 -1.202", "O -1.938 -1.975 0.327", "H -1.508 3.213 -1.985", "H -1.402 0.847 1.659", "H 1.199 1.171 -0.211", "H 1.863 -0.704 2.086", "H 2.846 -2.079 0.551", "H 3.857 -0.108 1.142", "H 0.071 -0.611 2.375", "H 1.412 -0.677 -1.513", "H 1.261 -0.299 -3.013", "H -0.564 -0.119 -1.722", "H -1.764 -1.216 -0.276", "H -1.388 -2.696 -0.016", "H -1.230 -1.208 1.772"], "saddle 3": ["O 1.189 -3.055 1.068", "Si 0.655 -1.510 0.869", "O -0.256 -1.427 -0.463", "O 1.985 -0.545 0.767", "Si 0.804 0.250 -2.808", "O -0.215 -1.134 2.221", "O -1.302 1.366 1.663", "O 1.101 2.038 0.451", "O -2.541 0.008 -0.323", "H -1.755 -0.598 -0.386", "H 0.172 -0.832 -1.403", "H 1.781 0.418 0.654", "H 0.929 1.717 -2.420", "H 0.036 0.401 -4.106", "H 2.200 0.016 -3.347", "H 0.213 1.925 0.864", "H -1.849 1.950 2.209", "H 1.730 -3.251 1.847", "H 0.929 2.073 -0.506", "H -1.900 0.986 0.968", "H -0.632 -0.242 2.211", "H -3.275 -0.554 -0.030"], "the products' complex": ["O -1.274 -0.062 0.299", "Si -0.614 0.681 1.531", "O 0.955 0.251 1.829", "O -0.584 2.342 1.420", "Si 1.460 0.847 -2.045", "O -1.527 0.412 2.897", "O -0.499 -2.372 -0.566", "O -2.620 1.194 -1.575", "O 1.646 -2.301 1.088", "H 1.511 -2.959 1.786", "H 1.217 -0.676 1.606", "H -0.037 2.713 0.712", "H 2.031 -0.268 -1.255", "H 1.148 1.992 -1.155", "H 2.450 1.282 -3.062", "H -2.042 1.174 -2.351", "H 0.225 0.398 -2.733", "H -0.814 -1.455 -0.256", "H -2.093 0.728 -0.855", "H -0.251 -2.261 -1.495", "H -1.184 0.778 3.726", "H 0.893 -2.437 0.453"]}, "run_times": ["search by a learned potential (OrbMol-v2) plus a model of solvation, 3 runs (11 to 22 atoms): 36 to 1,399 s each on 16 vCPUs (AMD EPYC).", "convergence of saddles, with the descents to their ends, by B3LYP-D4 in C-PCM water, in PySCF, 4 runs (22 atoms): 430 to 808 s each on 8 vCPUs (AMD EPYC, Intel Xeon).", "relaxation of the lowest candidates by B3LYP-D4 in C-PCM water, in PySCF, 4 runs (22 atoms): 229 to 338 s each on 8 vCPUs (AMD EPYC).", "vibrations by B3LYP-D4 in C-PCM water, in PySCF, 7 runs (22 atoms): 383 to 508 s each on 16 vCPUs (AMD EPYC, Intel Xeon).", "relaxation of the lowest candidates by B3LYP-D4 in C-PCM water, in PySCF, 5 runs (3 to 11 atoms): 15 to 108 s each on 4 vCPUs (AMD EPYC).", "vibrations by B3LYP-D4 in C-PCM water, in PySCF, 5 runs (3 to 11 atoms): 7 to 167 s each on 4 vCPUs (AMD EPYC).", "search by a learned potential (OrbMol-v2) plus a model of solvation, 3 runs (3 to 9 atoms): 10 to 208 s each on 4 vCPUs (AMD EPYC).", "def2-TZVPD single points in PySCF, in four functionals in SMD water, and in ωB97M-V also in C-PCM and a vacuum, 12 runs (3 to 22 atoms): 18 to 452 s each on 4 vCPUs (AMD EPYC, Intel Xeon)."]}